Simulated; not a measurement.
{"film": "amorphous In–Ga–Zn oxide (In:Ga:Zn = 2:3:1)", "defect": "an oxygen vacancy", "method": "Plane-wave PAW DFT in VASP 6.6.1, with the potentials In_d, Ga_d_GW, Zn, O and H, at 450 eV, in a periodic amorphous cell of about 72 metal atoms, made self-consistent at the one k-point (¼, ¼, ¼). Each run begins with a rough one in PBEsol, which in a charged cell gives a BRMIX warning, as it starts from neutral atoms. Every run is a single point at a structure that r²SCAN relaxed in our DFT code, in a cell that a learned potential had quenched. A defect's structure is a minimum from a search about one site. It needn't be the lowest there, nor its charge the stable one. The cell has one defect for about 100 O, and a uniform background cancels any charge. Its O are matched to the perfect film's by the least movement, which also names any vacant site, and a distance from the defect is from the nearest of that site and its H. r²SCAN and LAK are meta-GGAs, and HSE06 is a screened hybrid. A quadrupole coupling, as NMR sees it, is C_Q = eQV_zz/h, where V_zz is the largest principal value in size of the electric field gradient at the nucleus, with the atoms at rest and no spin. η is that tensor's asymmetry, from 0 to 1, and near 1 the sign of C_Q means little. Q is 2.85783 for ²H, −25.58 for ¹⁷O, 772 for ¹¹⁵In, 107 for ⁷¹Ga and 122 for ⁶⁷Zn, in mb (Pyykkö, Mol. Phys. 116, 1328, 2018), the last good to 8%. The cores are frozen, so their polarisation is left out. The atoms described are any H, any hydroxyl's O, the nearest metal to any H on metal and, where electrons are trapped, the nearby metal or pair of metals whose spheres gain most s electrons in r²SCAN. Beside an H, those must also match the metals that hold the electrons in our DFT code. If that leaves no O or no metal, the most changed one is added, which is that within 4 Å whose 1s level the defect moves most, up or down. In, Ga and Zn count as bonded to O within 2.65, 2.35 and 2.5 Å, and to H within 2.45, 2.2 and 2.25, and H to O within 1.3.", "film's_making": "The film is modelled by 8 cubic, periodic and stoichiometric cells of 174 atoms, with no surface and no hydrogen of their own. A learned potential cooled each from a melt, at 10 K/ps from 1,900 to 700 K, at no pressure. r²SCAN relaxed the cells to zero pressure, though a cube keeps a shear stress of about 1 GPa, and aged them: it put a vacancy (neutral, and +2) or a proton at each O, or a hydride beside each metal atom, relaxed, undid that and relaxed again, and kept any form that was over 0.04 eV lower with no O–O or metal–metal bond. A wider search can still find lower ones. A sputtered or ALD film isn't made so, and its structure may differ.", "known_errors": "Against PySCF's r²SCAN with all electrons in 11 small molecules, the gradients at In, Ga and Zn were on average 10 to 12% too small with the usual potentials, and 2 to 4% with semicore ones, which free the next s and p shells. With either they were about 4% too small at O, and 3% too large at H. In four cells of amorphous InGaZnO₄, semicore potentials raised In's by 10%, Ga's by 9% and Zn's by 4%. No value here is corrected for that. In five defects' cells with the usual potentials, a cutoff of 600 eV or four k-points moved an element's in r²SCAN by under 1% on average. No larger cell was tried, and no second code has repeated a film.", "lab_check": "Against seven measured couplings of Zn, Ga and O in crystalline oxides and hydroxides, r²SCAN's median miss was 20%, which misses our bar of 15%, LAK's 20% and HSE06's 18%. r²SCAN's were 20 to 26% too small at three Ga, 43% at the one Zn, and up to 17% too large at three O. With semicore potentials, which we tried afterwards, its median miss was 18%. We found none at In or H, or in a film.", "series": "Quadrupole couplings: oxygen vacancies in amorphous In–Ga–Zn oxide (In:Ga:Zn = 2:3:1)", "cell": {"name": "cell 4, site 168", "atoms_with_no_defect": "In24 Ga36 Zn12 O102", "side_Å": 13.04, "film's_density_g/cm³": 5.81}, "charge": "+2", "metals_about_the_vacant_site_in_the_perfect_film": "In2Ga", "atoms_within_4_Å_of_the_defect_or_described_below,_by_their_numbers_in_this_cell,_xyz_in_Å": "the vacant site: 0.00 0.00 0.00; In 21: 1.17 0.79 1.03; O 141: -0.03 -1.09 1.61; Ga 50: -0.41 -2.02 0.09; O 170: -1.23 1.34 1.12; In 7: -2.24 0.91 -0.68; O 114: 1.55 1.81 -0.83; O 126: -1.99 -1.61 -0.62; O 72: -1.02 1.12 -2.27; Ga 30: 0.83 1.15 -2.45; Zn 64: -1.63 -0.02 2.48; O 140: 0.85 -2.86 -0.78; O 82: 1.26 -0.55 -3.01; O 100: 2.98 -0.18 1.45; Zn 61: 2.08 -2.12 -2.13; O 81: 1.82 2.00 2.51; O 104: -0.40 0.26 3.96", "about_this_form": ["The film doesn't go back once this defect is undone, so its changes include a lasting rearrangement."], "nuclei": [{"nucleus": "¹⁷O of atom 170", "is": "the most changed O within 4 Å", "neighbours_(and_how_many_O_each_metal_has)": "Zn at 1.96 Å (4 O), In at 2.11 Å (5 O), In at 2.23 Å (6 O), In at 2.46 Å (5 O)", "from_the_defect_Å": 2.14, "in_the_perfect_film": "Zn at 1.88 Å (4 O), In at 2.07 Å (5 O), In at 2.09 Å (6 O)", "moved_from_there_Å": 0.88, "in_the_perfect_film_in_r²SCAN": {"C_Q_MHz": 6.01, "η": 0.55}, "C_Q_MHz": {"r²SCAN": -1.46, "LAK": -1.36, "HSE06": -1.59}, "η": {"r²SCAN": 0.81, "LAK": 0.98, "HSE06": 0.73}}, {"nucleus": "⁷¹Ga of atom 50", "is": "the most changed metal within 4 Å", "neighbours": "O at 1.75, 1.78 and 1.83 Å; nearest metal Ga at 3.16 Å", "from_the_defect_Å": 2.06, "in_the_perfect_film": "O at 1.79, 1.82, 1.83 and 1.95 Å; nearest metal Ga at 3.13 Å", "moved_from_there_Å": 0.22, "in_the_perfect_film_in_r²SCAN": {"C_Q_MHz": -17.8, "η": 0.81}, "C_Q_MHz": {"r²SCAN": 63.3, "LAK": 63.2, "HSE06": 65.8}, "η": {"r²SCAN": 0.26, "LAK": 0.26, "HSE06": 0.27}}], "other_atoms_within_4_Å": {"columns": "the atom (and its neighbours), its distance from the defect in Å, C_Q in MHz in the perfect film in r²SCAN, the same here in r²SCAN, LAK and HSE06, and η here in r²SCAN", "rows": ["In 21 (5 O, was 4 O) 1.75 -315 114 114 121 0.86", "O 141 (In2GaZn, was InGa2Zn) 1.94 2.79 3.89 3.75 4.05 0.42", "In 7 (5 O, was 6 O) 2.51 256 326 325 346 0.62", "O 114 (InGa2) 2.53 5.33 6.73 6.32 6.98 0.26", "O 126 (InGa2) 2.63 5.41 5.62 5.19 5.86 0.51", "O 72 (InGaZn) 2.73 5.25 6.00 5.54 6.21 0.60", "Ga 30 (4 O) 2.83 11.3 6.0 5.9 6.2 0.51", "Zn 64 (4 O) 2.97 21.6 28.1 28.3 28.7 0.64", "O 140 (GaZn2) 3.08 5.50 6.69 6.30 6.83 0.67", "O 82 (Ga2Zn) 3.31 5.73 5.64 5.21 5.88 0.43", "O 100 (In2Ga) 3.32 4.15 4.97 4.56 5.26 0.54", "Zn 61 (4 O) 3.66 5.0 7.8 7.8 7.7 0.72", "O 81 (In3) 3.69 5.95 5.54 5.12 5.80 0.11", "O 104 (InGaZn) 3.99 -5.47 -5.17 -4.83 -5.42 0.88"]}, "run_times": ["r²SCAN ground state, with core levels and field gradients, in VASP, 2 runs (173 to 174 atoms): 665 to 674 s each on 16 vCPUs (AMD EPYC, Intel Xeon).", "LAK ground state, with core levels and field gradients, in VASP (173 atoms): 725 s on 16 vCPUs (AMD EPYC).", "HSE06 ground state, with core levels and field gradients, in VASP (173 atoms): 4,478 s on 16 vCPUs (AMD EPYC)."]}